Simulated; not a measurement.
{"formula": "La12Ni6In", "space_group": "Im-3", "property": "Bader charges", "method": {"name": "r²SCAN, with Bader's analysis of the density", "program": "our DFT code", "known_error": "In our tests on over 100 crystals, our DFT code's and VASP's mean charges of an element differed by 0.01 e in the median, and by about 0.3 e at most, in perchlorates, where our DFT code's match a calculation with all the electrons."}, "notes": ["A Bader charge is not an oxidation state: in a salt it's usually smaller, and in an alloy it also counts how the atoms share the space.", "Our own script averages the atoms' charges, and gives any maximum of the density on a bond between two like atoms of a non-metal or metalloid to those atoms.", "Electrons between the atoms, as in an electride, count as an atom's unless the density has a maximum there."], "values": {"mean_charges_e": {"La": 0.88, "Ni": -1.37, "In": -1.82}, "mean_basin_volumes_Å3": {"La": 28.7, "Ni": 23.0, "In": 45.7}, "electrons_outside_the_atoms_per_formula_unit": 0.51}, "structure": {"cell": {"a": 10.226}, "sites": [["La", "24g", 0, 0.182, 0.3116], ["Ni", "12e", 0.1251, 0, 0.5], ["In", "2a", 0, 0, 0]], "relaxed_in": "r²SCAN", "starting_structure": "a calculated one from the Alexandria database"}, "ground_state": {"method": "r²SCAN", "program": "our DFT code", "energy_above_hull_meV_per_atom": 0, "magnetic_order": "none"}, "notes_on_the_results": {"notes": ["The density has maxima away from the nuclei, whose 0.51 electrons per formula unit belong to no atom."]}, "run_times": {"this_property": ["Our DFT code, r²SCAN single point with Bader charges (19 atoms, 6×6×6 k-mesh): 21 s on 16 vCPUs (Intel Xeon)."]}}